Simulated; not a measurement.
{"formula": "Pd4CuSb", "space_group": "Cmmm", "property": "optical response and colour of a metal", "method": {"name": "r²SCAN", "program": "dft", "known_error": "In our tests on 21 metals, its reflectance near 633 nm missed the measured one by 4 percentage points in the median, but by 19 to 28 in copper, TiN and AuAl₂, and in an earlier test by 38 in VN."}, "notes": ["The spectrum is that of independent particles, without local fields or spin–orbit coupling. The free electrons' damping isn't calculated, but taken as 0.1 eV. The transitions between bands are smeared by 0.1 eV, and their lifetimes, which would smooth peaks and dips, are left out.", "A reflectance is a flat surface's at normal incidence, and the colour is that of its mirror reflection in daylight. They and ε are means over polarisations. The film is free-standing and has that mean ε, and the sunlight is AM1.5G. The sphere is far smaller than the wavelength, and a value for a range is a mean over photon energy.", "The lowest plasmon is taken as the first energy at which ε₁ rises through zero with an ε₂ under 2, or under 5 if that zero is sharp."], "values": {"unscreened_plasma_energy_of_free_electrons_eV": 5.94, "least_unscreened_plasma_energy_over_polarisations_eV": 5.8, "polarisation_of_plasmon_and_onset": "none, as they are those of the mean ε", "lowest_plasmon_eV": null, "interband_onset_eV": null, "reflectance_percent": {"450 nm": 48, "550 nm": 57, "633 nm": 62, "650 nm": 62}, "permittivity_at_633_nm": {"ε1": -8.0, "ε2": 15}, "interband_ε2": {"0.5 eV": 59, "0.75 eV": 30, "1 eV": 21, "1.25 eV": 20, "1.5 eV": 18, "2 eV": 14, "3 eV": 8.5, "5 eV": 5.9}, "plasmonic_quality_−ε1/ε2_at_633_nm": 0.55, "colour_CIELAB": {"L*": 80, "a*": 1, "b*": 9, "C*": 9}, "sunlight_absorbed_by_an_opaque_piece_percent": 35, "daylight_through_a_10_nm_film_percent": 33, "width_of_hyperbolic_range_eV": 0.0, "absorption_of_a_small_sphere_in_water_um2_per_um3": {"400 to 700 nm": 24, "700 to 1350 nm": 5.5}, "mean_interband_ε2_from_800_to_2500_nm": 26}, "structure": {"cell": {"a": 4.333, "b": 9.854, "c": 4.31}, "sites": [["Pd", "4i", 0, 0.3434, 0], ["Pd", "4j", 0, 0.1566, 0.5], ["Cu", "2a", 0, 0, 0], ["Sb", "2c", 0.5, 0, 0.5]], "relaxed_in": "r²SCAN", "starting_structure": "a calculated one from the Alexandria database"}, "ground_state": {"method": "r²SCAN", "program": "dft", "energy_above_hull_meV_per_atom": 30, "magnetic_order": "none"}, "notes_on_the_results": {"notes": ["The free electrons' plasma energy is 5.94 eV (5.8 along a, 6.0 along b and 6.1 along c). The mean ε₁ first rises through zero at 4.08 eV, but with an ε₂ of 6.4 that is too damped to count as a plasmon. The mean ε has no plasmon up to 24 eV.", "The mean ε₂ of the transitions between bands is already over 1 at 0.3 eV, the lowest energy that is looked at, so no onset is given.", "The absorption of a small sphere of it in water has no strong, clear peak between 0.5 and 5 eV, but rises to 62 μm² per μm³ by 5 eV. The sphere's plasmon needs ε₁ near −3.5 and a small ε₂.", "From 4.44 eV to 4.96 eV, ε₁ is negative for one polarisation and positive for another, and that is the widest of several such stretches. But to count as hyperbolic it has to be larger in size than ε₂ in both, and no such range is 0.05 eV wide. Within that stretch it comes nearest at 4.64 eV, where ε is 0.87 + 6.1i along a, −0.34 + 6.7i along b and 0.51 + 6.2i along c."]}, "run_times": {"this_property": ["r²SCAN single point with independent-particle optics (6 atoms, 600 k-points, 300-point k-mesh for the optics, 104 bands, k·p interpolation between the k-points): 74 s on 4 vCPUs (AMD EPYC)."]}}